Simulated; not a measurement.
{"formula": "CoNi14Rh", "space_group": "Amm2", "property": "orbital make-up of the electronic states", "method": {"name": "r²SCAN, with Löwdin's projections of the states", "program": "our DFT code", "known_error": "In our tests on 61 crystals, our DFT code and VASP agreed within 0.05 eV on a centre and 1 point on a share nine times in ten, but another choice of orbitals often changes a share by 10 to 60% of itself, and typically moves a centre by 0.1 eV, or by 0.3 for an early metal's d and 0.7 for a metal's p."}, "notes": ["Our DFT code projects the states on free atoms' orbitals, made orthogonal by Löwdin's method, and our own script averages over energy, so counts and shares are approximate.", "A shell's centre is the mean energy of the middle 80% of its filled states, over all its element's atoms, and its marks are the means around their 10% and 90% points. Its count includes its share of the bonds, so a formally empty shell has one too.", "Energies are from the Fermi level, and states are counted down to −12 eV. A shell may have gaps between its marks, so its centre is a mean and needn't be a level. Weight in a distant band can pull a mark far out, and the centre too.", "Densities of states are of both spins, and are converged to about 5%, except beside narrow peaks and in dips. Those at the Fermi level are averaged over about 0.1 eV, so beside a steep edge they take in its tail.", "The rest of the states lies in shells that aren't named, such as most elements' outer s, or in no orbital, as between the atoms. Most metals' empty p shells aren't projected on, so their neighbours' counts and shares take in part of that weight.", "The remaining notes are on the crystal's structure and ground state.", "r²SCAN puts the magnetic metals Cr, Fe and Co too low in energy beside many of their compounds, so one that has been made can seem unstable, most of all where that element is among its competing phases.", "r²SCAN can give a metal moments that are too large, or that the real one lacks, and can choose the wrong order."], "caution": "The crystal's structure or ground state is in some doubt; see the notes after the results.", "values": {"filled_shells": {"Co 3d": {"electrons_per_atom": 7.7, "centre_eV": -3.0, "lower_mark_eV": -5.1, "upper_mark_eV": -0.8}, "Ni 3d": {"electrons_per_atom": 8.8, "centre_eV": -2.36, "lower_mark_eV": -4.4, "upper_mark_eV": -0.8}, "Rh 4d": {"electrons_per_atom": 8.4, "centre_eV": -3.44, "lower_mark_eV": -5.6, "upper_mark_eV": -0.8}}, "states_at_the_fermi_level_per_eV_per_atom": 1.12, "mean_states_per_eV_per_atom_in_ranges_from_the_fermi_level": {"−1.5 to 0 eV": 1.71, "−0.3 to 0 eV": 1.07, "0 to 0.3 eV": 1.16, "0 to 1.5 eV": 0.75}, "shares_at_the_fermi_level_percent": {"Ni 3d": 83, "Co 3d": 5, "Rh 4d": 3, "the rest": 8}, "states_at_the_fermi_level_per_eV_per_atom_of_its_element": {"Co 3d": 0.98, "Ni 3d": 1.06, "Rh 4d": 0.6}}, "structure": {"cell": {"a": 8.115, "b": 4.954, "c": 8.614}, "sites": [["Co", "2a", 0, 0, 0], ["Ni", "2b", 0.5, 0, 0.1678], ["Ni", "2b", 0.5, 0, 0.6688], ["Ni", "4c", 0.249, 0, 0.8343], ["Ni", "4c", 0.2539, 0, 0.3326], ["Ni", "4d", 0, 0.2488, 0.2481], ["Ni", "4e", 0.5, 0.2495, 0.9175], ["Ni", "8f", 0.2529, 0.247, 0.0843], ["Rh", "2a", 0, 0, 0.4983]], "relaxed_in": "r²SCAN", "starting_structure": "a calculated one from the Alexandria database"}, "ground_state": {"method": "r²SCAN", "program": "our DFT code", "energy_above_hull_meV_per_atom": 23, "magnetic_order": "ferromagnetic"}, "notes_on_the_results": {"notes": ["Within 1.5 eV of the Fermi level the density of states, per eV and atom and averaged over about 0.1 eV, is highest (2.91) at −1.25 eV. Within 1.5 eV of the Fermi level it is lowest (0.31) at +1.30 eV.", "The remaining notes are on the crystal's structure and ground state.", "The ground state leaves out spin–orbit coupling, which is strong on Rh, and can change or remove the moments, and with them the order and any gap."]}, "run_times": {"this_property": ["Our DFT code, r²SCAN single point with density of states (16 atoms, 320 k-points, 1,800-point k-mesh for the density of states, spin-polarised): 8.8 min on 16 vCPUs (Intel Xeon)."]}}